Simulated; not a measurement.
{"formula": "LaCu2Si2", "space_group": "I4/mmm", "property": "surface energy and work function", "of": {"face": "(1 0 3)", "termination": "Cu, with Si at 0.31 Å beneath it as cut"}, "method": {"name": "r²SCAN on a slab", "program": "dft", "known_error": "In our r²SCAN tests, work functions were 0.2 eV too low on average and up to 0.7 (37 faces of 16 crystals), and five elements' mean surface energies within 21% of measurement; compounds' are untested."}, "notes": ["The surface stress is rough: in our test on one face of a metal, it went from 0.8 to 1.9 N/m with the mesh and the thickness.", "The slab is bare and stoichiometric. A learned potential (PET-OMat) chose its cut and starting positions, from which r²SCAN relaxed it. A reconstruction may have been missed, and no other thickness was tried."], "caution": "The crystal's structure or ground state is in some doubt; see the notes after the results.", "values": {"surface_energy_J_per_m2": 1.24, "work_function_eV": 3.84, "tensile_surface_stress_averaged_over_directions_N_per_m": 0.3, "outer_atoms_move_out_from_slab_middle_A": {"Cu": -0.37}}, "structure": {"cell": {"a": 4.153, "c": 9.875}, "sites": [["La", "2a", 0, 0, 0], ["Cu", "4d", 0, 0.5, 0.25], ["Si", "4e", 0, 0, 0.3765]], "relaxed_in": "r²SCAN", "starting_structure": "a calculated one from the Materials Project", "slab": {"atoms": 30, "thickness_A": 15.5, "surface_cell": {"a": 4.15, "b": 8.22, "gamma": 104.6}}}, "ground_state": {"method": "r²SCAN", "program": "dft", "energy_above_hull_meV_per_atom": 0, "magnetic_order": "none"}, "notes_on_the_results": {"notes": ["The cut breaks 18.2 La–Cu (3.23 Å), 12.1 La–Si (3.18 Å), 6.1 Cu–Cu (2.94 Å), 6.1 Cu–Si (2.42 Å) and 3.0 Si–Si (2.44 Å) bonds per nm², for the two new faces together.", "The remaining notes are on the crystal's structure and ground state.", "Learned potentials relaxed some other structures of this formula and put them higher, and DFT didn't calculate them, so one may still be lower."]}, "run_times": {"this_property": ["The learned potential PET-OMat, first guess at the structure, which DFT may not use (5 atoms): 9 s on 4 vCPUs (AMD EPYC).", "The learned potential PET-OMat, screening and relaxations of candidate slabs, 3 runs (at most 112 atoms): from 30 s (1 face) to 1.9 min (13 faces) on 16 vCPUs (AMD EPYC), summing to 3.0 min.", "r²SCAN relaxation in a fixed cell, 4 runs (cell with vacuum): from 25 s (30 atoms, 45 k-points, 5 steps) to 63 s (40 atoms, 35 k-points, 5 steps) on 16 vCPUs (AMD EPYC), summing to 3.1 min.", "r²SCAN single point, 6 runs: from 20 s (10 atoms, 1,372 k-points) to 73 s (40 atoms, 70 k-points, cell with vacuum) on 16 vCPUs (AMD EPYC), summing to 4.5 min.", "r²SCAN single point, 2 runs (5 atoms): 42 s (3,332 k-points) and 58 s (2,548 k-points) on 4 vCPUs (AMD EPYC).", "Together these used 3.0 vCPU-hours.", "These runs were for 4 cuts of its faces together."]}}